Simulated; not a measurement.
{"formula": "HfZr3Se6", "space_group": "C2/m", "property": "band gap", "method": {"name": "HSE06, without phonons or spin–orbit coupling", "program": "dft", "known_error": "In our tests HSE06 closed several narrow gaps, of up to 0.3 eV, and an optical one of 0.75 eV. A zero can also be false where the real crystal has a lower symmetry."}, "notes": ["The calculation keeps the crystal's symmetry, so it could miss a gap that needs orbitals or charges to order, or atoms to pair."], "structure": {"cell": {"a": 6.523, "b": 11.308, "c": 6.618, "beta": 108.9}, "sites": [["Hf", "2a", 0, 0, 0], ["Zr", "2d", 0, 0.5, 0.5], ["Zr", "4g", 0, 0.328, 0], ["Se", "4i", 0.242, 0, 0.7487], ["Se", "8j", 0.246, 0.1681, 0.2625]], "relaxed_in": "r²SCAN", "starting_structure": "a calculated one, made by putting other elements into a structure from the Materials Project or the Crystallography Open Database and relaxing it with the learned potential PET-OMat"}, "values": {"band_gap_eV": 0.0}, "ground_state": {"method": "r²SCAN", "program": "dft", "energy_above_hull_meV_per_atom": 27, "band_gap_eV": 0.0, "band_gap_with_spin_orbit_eV": 0.0, "magnetic_order": "none"}, "run_times": {"this_property": ["HSE06 single point with band energies (10 atoms, 4×4×4 k-mesh, bands at 6 k-points): 90 s on 16 vCPUs (AMD EPYC)."]}}